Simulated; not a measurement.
{"subject": "A step of wet etching: the Si–H bond of SiH₂(OH)–H, attacked in water by HO₂⁻, as an oxidant, with 3 further water molecules", "context": "The molecule can be a dissolved product of etching. The etchant is met in the SC-1 clean. Clusters and etchants are crossed systematically, so this needn't be a workable etch, and one step's rate isn't a film's etch rate.", "cluster_smiles": "O[SiH2:1][H:2]", "etchant_smiles": "[O-:3][OH:4]", "numbered_atoms": "1 is the centre, 2 leaves it, and 3 or an atom like it attacks, and parts from 4. Protons on N, O, S and halogens are free to move, so the names are of the starting forms.", "total_charge": -1, "method": {"search": "A learned potential (OrbMol-v2), with a correction for the solvent that we fitted to DFT, searched at random for the complexes, intermediates and saddles, with protons passing directly or by way of the other molecules. It kept only paths on which the named etchant breaks the named bond, though a water may bind the centre too, and which leave the cluster's other bonds whole. So an attack by another of the molecules, on another bond or on a capping group may be faster. Most of that search ran on a quicker network that we taught to copy the potential, which then refined the lowest. All structures are closed shells, so no path by way of radicals, or of the solid's own electrons and holes, was searched.", "structures_and_vibrations": "B3LYP-D4 in PySCF, in a C-PCM continuum of water with SMD's radii (but at least 2 Å for metals), then converged the lowest candidates, followed each saddle downhill to both its ends by relaxations in short steps, and gave the vibrations, by differences of its forces. Its basis is def2-SVP on H to F, and def2-TZVP on heavier atoms without the main groups' f functions, with diffuse functions on N, chalcogens and halogens. Every structure, vibration and energy here is from DFT or beyond. ", "energies": "Final energies are single points by PySCF, in the def2-TZVPD basis with density fitting, in SMD's continuum of water at 25 °C, with SMD18's radii for Br and I and at least 2 Å for each metal. Elements past Kr have def2's scalar-relativistic core potentials, and there is no other relativity, no spin–orbit coupling and no counterpoise correction. The second continuum is C-PCM, with 1.2 times the van der Waals radii (1.32 Å for H, and at least 2.4 Å for metals) and no surface tensions. The values in a vacuum are on the same structures. There most ions with two or more negative charges don't bind their last electrons, which only the basis holds in. CCSD(T) is a composite estimate of its basis limit in a vacuum, with ωB97M-V's solvation energy added: Hartree–Fock in quadruple zeta, MP2's correlation extrapolated from triple and quadruple zeta (both by PySCF), and Psi4's DLPNO-CCSD(T) less its local MP2 in triple zeta, with its normal cut-offs, but for a tight one on pairs and looser ones on triples. The bases are jun-cc-pV(n+d)Z for H, B to F and Al to Cl, cc-pwCVnZ for the d block, and aug-cc-pwCVnZ less its highest diffuse shell for the heavier p block, with core potentials from Cu on. The d block's outer cores and the heavier p block's d shells are correlated, and other cores are frozen. On 14 small reactions of ours, the local approximation was 0.014 eV (0.6% of their mean size) from canonical CCSD(T) on average, and at most 0.04 eV (3%), and bound every complex a little too weakly.", "charges_and_bond_orders": "Charges, Wiberg's bond orders (both in intrinsic atomic orbitals) and frontier levels are ωB97M-V's in SMD. Atoms are numbered by their lines in that point's own structure, and angles are in degrees.", "free_energies": "A free energy adds to each method's energy the zero-point and thermal terms of a rigid rotor and harmonic oscillator, with Grimme's free-rotor entropy for soft modes, at 1 mol/L. Each state is the lowest arrangement that was found for it, with no symmetry number or entropy of conformers, so values are for one bond. Changes of conformer and of hydrogen bonds, the moves of protons away from an intermediate's centre or within the reactants' and products' complexes, and a metal's uptake of water are all taken to be fast.", "barriers_and_rates": "The barrier is the largest rise in free energy along the path, from the separate reactants, their complex, or any intermediate that is reached before that rise's top. B3LYP-D4, with estimated thermal terms, judges which minima off the path are so reached. But where such a minimum seemed deep enough to raise the barrier, and its way in lay within about 30 kJ/mol of that top, ωB97M-V at 25 °C settles it for all methods. Every method's barrier is along the path that is lowest by ωB97M-V, which needn't be its own lowest. Rates are Eyring's, with no tunnelling or recrossing. The continuum is that of pure water at 25 °C at every temperature, which is a rough stand-in for a hot or concentrated bath, and its own entropy is counted in the energy. Bringing molecules together costs a gas's entropy here, so a barrier from the separate reactants probably grows too fast with temperature, by roughly 15 kJ/mol in 100 K, and these rates give no reliable activation energy."}, "known_errors": "These calculations missed their check against measurements, in every method. On 31 measured rates of molecules in water, ωB97M-V's barriers are 13 kJ/mol (17%) off on average, which is over a hundredfold in rate. It orders 49 of 53 clearly different pairs of molecules' rates rightly, but its differences are about as far off as the measured ones are large. Against 19 etch rates of Si, Ge and their compounds, each taken as one site's barrier, it's 27 kJ/mol (30%) off, and orders only 16 of 21 clear pairs rightly, so it doesn't predict selectivities. Its 22 activation energies are 30 kJ/mol (51%) too low on average. No molecule tested an oxidation, fluoride's attack on Si, or any bond of Si or Ge but Si–O, and nothing tested HfO₂, ZrO₂, a low-k film or any III–V compound but AlN. For Si–Si and Si–H bonds, ωB97M-V's barriers are 4 kJ/mol (5%) off on average against five etch rates of silicon, in baths with no oxidant. In our oxidations by peroxides, ωB97M-V is on average 14 kJ/mol (about 12% of the barrier) above CCSD(T) at 100 highest saddles whose O–O is over 1.7 Å, by up to 49, but on average level with it at 292 shorter ones. So a barrier with a long O–O is probably too high, and its choice between two mechanisms with unlike O–O lengths is unreliable. The products' complex is the lowest oxidised form that was found, which may lie further steps beyond the last saddle. In our own tests, three new searches in place of the one, with an earlier and less thorough way of following them up, moved 102 barriers by 4 kJ/mol (6%) on average, 13 of them by over 10, and by at most 26. Converging and vibrating the structures again in a triple-zeta basis on every atom moved 21 smaller cases' barriers by 1.2 kJ/mol (1.4%) on average, and by at most 4. The forces leave out the grid's response. Adding it, on a finer grid, moved 34 structures' free energies by 0.3 kJ/mol on average (0.4% of a typical barrier), and by at most 3.", "separate_reactants": {"about": "The zero of every level is the cluster alone at 1 mol/L, and the etchant together with its waters at 1 mol/L, each in the continuum. The etchant's waters are arranged as in a further search, for forms with fewer hydrogen bonds, whose softer vibrations lower the free energy. ", "cluster": {"centre": "Si2", "centre's_charge": 1.05, "centre's_neighbours": [{"atoms": "Si2–H4", "group": "H, which leaves", "length_ang": 1.485, "bond_order": 0.91, "charge": -0.19}, {"atoms": "Si2–O1", "group": "OH", "length_ang": 1.662, "bond_order": 0.75, "charge": -0.92, "hydrogen_bonds_accepted": 0, "angle_from_the_leaving_atom": 111}, {"atoms": "Si2–H5", "group": "H", "length_ang": 1.485, "bond_order": 0.91, "charge": -0.19, "angle_from_the_leaving_atom": 109}, {"atoms": "Si2–H6", "group": "H", "length_ang": 1.479, "bond_order": 0.93, "charge": -0.17, "angle_from_the_leaving_atom": 110}], "highest_filled_eV": -11.033, "lowest_empty_eV": 0.998}, "etchant_with_its_waters": {"molecules": "HO₂⁻ + 3 H₂O", "highest_filled_eV": -8.871, "imaginary_modes_counted_as_real_per_cm": ["54i"]}}, "mechanism": "oxidation in several steps", "lowest_path_found": [{"point": "the reactants' complex", "molecules": "SiH₃O⁻ + H₂O₂ + 3 H₂O", "free_energy_at_25_C_kJ_per_mol": {"ωB97M-V": 5.6, "PBE0-D3(BJ)": 0.3, "r²SCAN-D4": -2.6, "LC-ωPBE-D3(BJ)": 9.2, "CCSD(T)": 5.9, "ωB97M-V in C-PCM": -2.5}, "energy_without_thermal_terms_by_ωB97M-V_kJ_per_mol": -61.8, "centre": "Si2", "centre's_charge": 1.02, "centre's_neighbours": [{"atoms": "Si2–H3", "group": "H, which leaves", "length_ang": 1.496, "bond_order": 0.88, "charge": -0.22}, {"atoms": "Si2–O1", "group": "O", "length_ang": 1.613, "bond_order": 0.9, "charge": -1.04, "hydrogen_bonds_accepted": 3, "angle_from_the_leaving_atom": 113}, {"atoms": "Si2–H10", "group": "H", "length_ang": 1.496, "bond_order": 0.89, "charge": -0.21, "angle_from_the_leaving_atom": 106}, {"atoms": "Si2–H11", "group": "H", "length_ang": 1.497, "bond_order": 0.88, "charge": -0.22, "angle_from_the_leaving_atom": 106}]}, {"point": "saddle 1", "what": "Between the two ends of its descents, Si2–O4 forms.", "unstable_mode_per_cm": "88i", "that_mode_mostly_changes": ["Si2–O4"], "free_energy_at_25_C_kJ_per_mol": {"ωB97M-V": 33.8, "PBE0-D3(BJ)": 34.4, "r²SCAN-D4": 28.3, "LC-ωPBE-D3(BJ)": 40.0, "CCSD(T)": 37.5, "ωB97M-V in C-PCM": 28.3}, "energy_without_thermal_terms_by_ωB97M-V_kJ_per_mol": -33.5, "centre": "Si2", "centre's_charge": 1.02, "centre's_neighbours": [{"atoms": "Si2–H3", "group": "H, which leaves", "length_ang": 1.484, "bond_order": 0.88, "charge": -0.21}, {"atoms": "Si2–O1", "group": "OH", "length_ang": 1.665, "bond_order": 0.75, "charge": -0.94, "hydrogen_bonds_accepted": 0, "angle_from_the_leaving_atom": 118}, {"atoms": "Si2–O4", "group": "O(O)", "length_ang": 2.478, "bond_order": 0.15, "charge": -0.56, "hydrogen_bonds_accepted": 2, "angle_from_the_leaving_atom": 75}, {"atoms": "Si2–H10", "group": "H", "length_ang": 1.484, "bond_order": 0.89, "charge": -0.21, "angle_from_the_leaving_atom": 113}, {"atoms": "Si2–H11", "group": "H", "length_ang": 1.503, "bond_order": 0.86, "charge": -0.23, "angle_from_the_leaving_atom": 103}]}, {"point": "intermediate 1", "what": "an adduct", "molecules": "SiH₅O₃⁻ + 3 H₂O", "free_energy_at_25_C_kJ_per_mol": {"ωB97M-V": 5.9, "PBE0-D3(BJ)": 7.6, "r²SCAN-D4": 5.2, "LC-ωPBE-D3(BJ)": 11.3, "CCSD(T)": 8.8, "ωB97M-V in C-PCM": -0.3}, "energy_without_thermal_terms_by_ωB97M-V_kJ_per_mol": -61.2, "centre": "Si2", "centre's_charge": 1.01, "centre's_neighbours": [{"atoms": "Si2–H3", "group": "H, which leaves", "length_ang": 1.493, "bond_order": 0.86, "charge": -0.22}, {"atoms": "Si2–O1", "group": "OH", "length_ang": 1.792, "bond_order": 0.53, "charge": -0.92, "hydrogen_bonds_accepted": 1, "angle_from_the_leaving_atom": 89}, {"atoms": "Si2–O5", "group": "O(O)", "length_ang": 1.888, "bond_order": 0.44, "charge": -0.55, "hydrogen_bonds_accepted": 1, "angle_from_the_leaving_atom": 81}, {"atoms": "Si2–H10", "group": "H", "length_ang": 1.493, "bond_order": 0.89, "charge": -0.22, "angle_from_the_leaving_atom": 121}, {"atoms": "Si2–H11", "group": "H", "length_ang": 1.5, "bond_order": 0.86, "charge": -0.24, "angle_from_the_leaving_atom": 123}]}, {"point": "saddle 2", "what": "Between the two ends of its descents, H3–O4 forms, Si2–H3 breaks, O4–O5 breaks and H9 moves from O1 to O5.", "unstable_mode_per_cm": "669i", "that_mode_mostly_changes": ["H3–O4", "O4–O5"], "free_energy_at_25_C_kJ_per_mol": {"ωB97M-V": 69.1, "PBE0-D3(BJ)": 52.7, "r²SCAN-D4": 21.6, "LC-ωPBE-D3(BJ)": 92.0, "CCSD(T)": 57.2, "ωB97M-V in C-PCM": 59.3}, "energy_without_thermal_terms_by_ωB97M-V_kJ_per_mol": 3.7, "centre": "Si2", "centre's_charge": 1.13, "centre's_neighbours": [{"atoms": "Si2–H3", "group": "H, which leaves", "length_ang": 1.625, "bond_order": 0.56, "charge": -0.19}, {"atoms": "Si2–O1", "group": "OH", "length_ang": 1.729, "bond_order": 0.58, "charge": -0.92, "hydrogen_bonds_accepted": 1, "angle_from_the_leaving_atom": 159}, {"atoms": "Si2–O4", "group": "O(O)", "length_ang": 1.715, "bond_order": 0.63, "charge": -0.59, "hydrogen_bonds_accepted": 0, "angle_from_the_leaving_atom": 63}, {"atoms": "Si2–H10", "group": "H", "length_ang": 1.497, "bond_order": 0.84, "charge": -0.24, "angle_from_the_leaving_atom": 93}, {"atoms": "Si2–H11", "group": "H", "length_ang": 1.494, "bond_order": 0.85, "charge": -0.23, "angle_from_the_leaving_atom": 95}], "other_changing_bonds": [{"atoms": "H3–O4", "length_ang": 1.735, "bond_order": 0.21}, {"atoms": "O4–O5", "length_ang": 1.7, "bond_order": 0.71}]}, {"point": "the products' complex", "molecules": "SiH₃O₂⁻ + 4 H₂O", "free_energy_at_25_C_kJ_per_mol": {"ωB97M-V": -431.2, "PBE0-D3(BJ)": -430.5, "r²SCAN-D4": -434.8, "LC-ωPBE-D3(BJ)": -427.6, "CCSD(T)": -440.4, "ωB97M-V in C-PCM": -436.2}, "energy_without_thermal_terms_by_ωB97M-V_kJ_per_mol": -509.1, "centre": "Si2", "centre's_charge": 1.35, "centre's_neighbours": [{"atoms": "Si2–H3", "group": "H(O), which leaves", "length_ang": 2.274, "bond_order": 0, "charge": 0.38}, {"atoms": "Si2–O1", "group": "O", "length_ang": 1.601, "bond_order": 0.95, "charge": -1.09, "hydrogen_bonds_accepted": 2}, {"atoms": "Si2–O4", "group": "OH", "length_ang": 1.669, "bond_order": 0.71, "charge": -0.96, "hydrogen_bonds_accepted": 0}, {"atoms": "Si2–H10", "group": "H", "length_ang": 1.499, "bond_order": 0.83, "charge": -0.26}, {"atoms": "Si2–H11", "group": "H", "length_ang": 1.494, "bond_order": 0.85, "charge": -0.24}]}], "barrier": {"at_25_C_kJ_per_mol": {"ωB97M-V": 69.1, "PBE0-D3(BJ)": 52.7, "r²SCAN-D4": 30.9, "LC-ωPBE-D3(BJ)": 92.0, "CCSD(T)": 57.2, "ωB97M-V in C-PCM": 61.8}, "range_over_the_methods_kJ_per_mol": 61.1, "that_range_as_percent_of_ωB97M-V's_barrier": 88, "by_ωB97M-V_it_runs": "from the separate reactants to saddle 2", "its_parts_by_ωB97M-V_kJ_per_mol": {"energy_in_a_vacuum": -50.7, "the_continuum": 54.4, "zero_point_energy": 10.7, "thermal_enthalpy": -5.5, "minus_T_times_entropy": 60.3}, "the_same_rise_by_the_structures'_B3LYP-D4_kJ_per_mol": 62.3}, "rates": [{"celsius": 25, "barrier_by_ωB97M-V_kJ_per_mol": 69.1, "log10_of_the_rate_per_second_with_1_mol_per_L_of_etchant": {"ωB97M-V": 0.7, "PBE0-D3(BJ)": 3.6, "r²SCAN-D4": 7.4, "LC-ωPBE-D3(BJ)": -3.3, "CCSD(T)": 2.8, "ωB97M-V in C-PCM": 2.0}, "log10_of_the_dilute_rate_constant_from_the_separate_reactants_by_ωB97M-V_L_per_mol_s": 0.7}, {"celsius": 80, "barrier_by_ωB97M-V_kJ_per_mol": 79.7, "log10_of_the_rate_per_second_with_1_mol_per_L_of_etchant": {"ωB97M-V": 1.1, "PBE0-D3(BJ)": 3.5, "r²SCAN-D4": 7.2, "LC-ωPBE-D3(BJ)": -2.3, "CCSD(T)": 2.8, "ωB97M-V in C-PCM": 2.5}}], "net_reaction": {"about": "That bond's reaction with the neutral reagent, between separate molecules in the continuum with no explicit water, each at 1 mol/L but for water, which is pure. The path's own products may differ from these, as by taking up water. Against eight measured equilibria, ωB97M-V's net reactions are 28 kJ/mol (109%) too favourable for the four in which HF replaces a borate's OH, and 6 (47%) off on average for the rest.", "smiles": "OO + O[SiH3] >> O + O[SiH2]O", "free_energy_at_25_C_kJ_per_mol": {"ωB97M-V": -441.7, "PBE0-D3(BJ)": -435.2, "r²SCAN-D4": -438.2, "LC-ωPBE-D3(BJ)": -441.7, "CCSD(T)": -453.6, "ωB97M-V in C-PCM": -439.1}, "energy_without_thermal_terms_by_ωB97M-V_kJ_per_mol": -459.1}, "starts_in_the_search": 8595, "series": ["Si–H, with H or OH on the centre, in which what changes is the number of OH groups on the centre", "SiH₂(OH)–H with each etchant"], "structures_ang": {"the separate cluster": ["O 1.187 0.352 0.331", "Si -0.380 0.057 -0.139", "H 1.720 -0.392 0.653", "H -0.431 -0.914 -1.261", "H -1.188 -0.471 0.990", "H -0.908 1.368 -0.574"], "the reactants' complex": ["O -0.005 0.744 0.792", "Si -0.176 1.630 2.128", "H -1.570 1.590 2.673", "O -1.982 -0.228 -0.578", "O -1.436 -0.350 -1.911", "O 0.593 1.706 -1.640", "O 0.201 -2.450 -1.575", "O 1.455 -1.407 0.584", "H -1.218 0.181 -0.039", "H 0.720 1.173 3.236", "H 0.141 3.076 1.905", "H -0.871 -1.171 -1.841", "H 0.472 1.455 -0.685", "H -0.053 1.110 -2.064", "H 0.698 -2.127 -0.775", "H -0.254 -3.254 -1.284", "H 2.358 -1.126 0.374", "H 0.929 -0.550 0.701"], "saddle 1": ["O 0.994 0.005 2.066", "Si 1.288 1.191 0.935", "H 0.319 2.308 0.817", "O -0.767 0.149 0.022", "O -0.921 -1.184 0.616", "O -2.673 1.491 1.228", "O 0.383 -2.647 -1.360", "O -0.251 -0.245 -2.509", "H 0.283 -0.611 1.769", "H 1.786 0.728 -0.384", "H 2.490 1.842 1.562", "H -0.444 -1.773 -0.020", "H -1.930 0.987 0.766", "H -2.222 2.041 1.885", "H 0.281 -1.848 -1.934", "H 1.335 -2.715 -1.190", "H -0.465 -0.026 -1.541", "H 0.514 0.308 -2.729"], "intermediate 1": ["O 0.272 2.353 -0.364", "Si -0.953 1.094 -0.009", "H -0.663 0.462 -1.331", "O -2.799 -0.438 1.398", "O -2.110 -0.392 0.119", "O 2.587 1.021 -0.712", "O -0.516 -2.555 0.049", "O 2.076 -1.752 -0.724", "H 0.367 3.017 0.335", "H -2.096 2.036 0.169", "H -0.313 0.655 1.274", "H -0.856 -3.159 -0.627", "H 1.763 1.564 -0.567", "H 3.146 1.209 0.056", "H 1.153 -1.952 -0.453", "H -1.148 -1.784 0.048", "H 2.168 -0.774 -0.693", "H -2.078 -0.607 2.033"], "saddle 2": ["O -0.796 -1.303 0.802", "Si -0.598 0.115 1.772", "H -0.518 1.696 2.141", "O -1.314 1.220 0.674", "O -2.047 0.510 -0.686", "O 1.425 -2.035 -0.535", "O 2.194 0.521 -1.147", "O -0.133 1.358 -2.490", "H -1.460 -1.135 0.104", "H 0.862 -0.089 2.031", "H -1.403 -0.252 2.976", "H -2.913 0.945 -0.617", "H 0.604 -1.820 -0.013", "H 2.010 -2.490 0.089", "H 1.975 -0.411 -0.894", "H 2.285 0.991 -0.305", "H 0.688 1.092 -2.019", "H -0.860 1.086 -1.883"], "the products' complex": ["O -0.096 -1.525 0.774", "Si 0.703 -0.815 1.967", "H 0.521 1.278 1.097", "O 1.174 0.748 1.622", "O -0.679 2.026 0.021", "O -2.282 -0.250 0.066", "O 0.834 -1.302 -1.652", "O 0.722 1.337 -2.269", "H -1.482 -0.791 0.368", "H -0.129 -0.771 3.213", "H 1.987 -1.492 2.316", "H -0.209 1.868 -0.832", "H -2.931 -0.331 0.780", "H -1.359 1.312 0.047", "H 0.507 -1.408 -0.696", "H 1.737 -1.652 -1.654", "H 0.781 0.361 -2.086", "H 0.200 1.409 -3.082"]}, "run_times": ["search by a learned potential (OrbMol-v2) plus a model of solvation, 2 runs (12 to 18 atoms): 329 to 954 s each on 16 vCPUs (AMD EPYC).", "convergence of saddles, with the descents to their ends, by B3LYP-D4 in C-PCM water, in PySCF, 2 runs (18 atoms): 422 to 510 s each on 4 vCPUs (AMD EPYC, Intel Xeon).", "relaxation of the lowest candidates by B3LYP-D4 in C-PCM water, in PySCF, 8 runs (3 to 18 atoms): 17 to 321 s each on 4 vCPUs (AMD EPYC, Intel Xeon).", "vibrations by B3LYP-D4 in C-PCM water, in PySCF, 5 runs (18 atoms): 128 to 226 s each on 16 vCPUs (AMD EPYC, Intel Xeon).", "search by a learned potential (OrbMol-v2) plus a model of solvation, 4 runs (3 to 7 atoms): 10 to 135 s each on 4 vCPUs (AMD EPYC).", "vibrations by B3LYP-D4 in C-PCM water, in PySCF, 5 runs (3 to 12 atoms): 7 to 170 s each on 4 vCPUs (AMD EPYC).", "def2-TZVPD single points in PySCF, in four functionals in SMD water, and in ωB97M-V also in C-PCM and a vacuum, 10 runs (3 to 18 atoms): 18 to 428 s each on 4 vCPUs (AMD EPYC, Intel Xeon)."]}